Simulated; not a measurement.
{"material": "Hf0.5Zr0.5O2 with Sc on 6.25% of the cation sites and Cl on 3.12% of the anion sites, stress-free", "series": ["Hf0.5Zr0.5O2 with 2 Sc on cation sites and 2 X on anion sites, in a cell of 32 formula units, stress-free: the element X changes", "Hf0.5Zr0.5O2 with 2 X on cation sites and 2 Cl on anion sites, in a cell of 32 formula units, stress-free: the element X changes", "Hf0.5Zr0.5O2 with n Sc on cation sites and n Cl on anion sites, in a cell of 32 formula units, stress-free: the number n changes", "Fluorite oxides with 2 Sc on cation sites and 2 Cl on anion sites, in a cell of 32 formula units, stress-free: the host changes"], "method": "Plane-wave PAW DFT in our DFT code, with static nuclei, in a neutral periodic cell of 32 formula units, Hf15Zr15Sc2O62Cl2. Structures were searched with the learned potential PET-MAD, which also proposed the steps, and relaxed on r²SCAN+rVV10's forces at the k-point (¼, ¼, ¼). Values in r²SCAN, PBEsol and LDA are each relaxed again in that functional, on its own lattice, and HSE06's are single points on the r²SCAN+rVV10 structures. Energies, gaps and charges are taken on four k-points that include Γ, after a search for lower electronic states, which also tries spin in the main method, and in the others if the gap is narrow. A gap is between the last filled and the first empty level there, a defect's included. The smooth cutoff is centred at 570 eV, or 510 eV in HSE06. The cell's edges are free and its angles held, but for the monoclinic phase's own. The polar phase's long axis is a, its polar and spacer layers alternate along b, and its polar axis is c. Space groups are those of the pure oxides. Each phase was tested for a plateau by relaxing its atoms further, towards 0.001 eV/Å, and then its cell if they moved, and any fall of over 0.5 meV per formula unit was kept. The cations are in one fixed quasi-random arrangement. Coordinations are Hoppe's effective ones, with their weighted bond lengths. PET-MAD tried each compensating vacancy or guest anion on each site in turn, separately in each stress-free phase. The search for the tetragonal phase leans against forms in which Hf and Zr lose their eighth bond, and of two searches for a sevenfold phase, one that keeps it whole is preferred to one that half collapses. Two cells' levels are lined up by the mean electrostatic potential at their O atoms. There is no vibrational, surface or interface energy.", "known_errors": ["The checks against measurements give mean differences, for r²SCAN+rVV10 unless another method is named. Our marks were set beforehand. A value's is in brackets, and changes between compositions or stresses have to be within 50% of their size, with 80% going the right way.", "The polar phase's lattice constants, against measured ones of HfO2 with Ce, Y or Zr and of ZrO2: 0.6% off on 16 values (mark 1%). This met our marks.", "The HSE06 gap, against a film of Hf0.5Zr0.5O2: 6% too high on 1 value (mark 10%). This met our marks.", "The tetragonal phase's energy over the monoclinic's at 0 K, against the heats of that change in hot HfO2 and ZrO2: 28% too high on 2 values (mark 30%); the change is 98% off. This missed our marks.", "Whether the dopants with which one lab found a high remanent polarisation (Y, La, Sr, Ba, Nd, Sm and Er) favour polar over monoclinic HfO2, at 6.25%, more than those with a low one (Al, Ga, In, Mg, Co and Ni): 42 of 42 pairs go the right way. This met our marks. The order within either group wasn't tested.", "Which way HfO2's phases move with more Y, Sr, Ba, Mg or Ce, against experiment: 5 of 6 go the right way. This met our marks. The wrong one is Mg's.", "Other dopants weren't checked, nor the effects of vacancies or strain.", "VASP's r²SCAN+rVV10 differs by 6% on 23 energies (of 36 meV per formula unit on average).", "In undoped crystals, on 33 energies (of 47 meV per formula unit on average), the differences from the RPA are 6% for r²SCAN+rVV10, 33% for r²SCAN, 13% for PBEsol, 35% for LDA and 50% for HSE06.", "A doped cell's stress-free phases are searched twice, the second time harder. So a lower form may remain.", "Another quasi-random arrangement of the dopants changed 84 energies between phases by 24% on average, and 28 meV per formula unit at most."], "doubts": ["Some of these results are doubtful; see the notes after them."], "energy_over_the_polar_phase_meV_per_formula_unit": {"monoclinic (P2₁/c)": {"r²SCAN+rVV10": -46.1, "r²SCAN": -58.3, "PBEsol": -59.4, "LDA": -50.6, "HSE06": -65.5, "methods_agree_on_the_sign": "yes"}, "antipolar orthorhombic (Pbca)": {"r²SCAN+rVV10": -17.7, "r²SCAN": -14.1, "PBEsol": -15.7, "LDA": -17.6, "HSE06": -12.5, "methods_agree_on_the_sign": "yes"}, "tetragonal (P4₂/nmc)": {"r²SCAN+rVV10": 44.4, "r²SCAN": 40.2, "PBEsol": 37.1, "LDA": 35.9, "HSE06": 35.1, "methods_agree_on_the_sign": "yes"}, "non-polar orthorhombic (Pbcn)": {"r²SCAN+rVV10": 56.1, "r²SCAN": 14.4, "PBEsol": 55.5, "HSE06": -11.4, "methods_agree_on_the_sign": "no among these, but there is no value in LDA"}}, "lowest_of_these": {"r²SCAN+rVV10": "monoclinic", "r²SCAN": "monoclinic", "PBEsol": "monoclinic", "LDA": "monoclinic", "HSE06": "monoclinic"}, "r²SCAN+rVV10_over_the_polar_phase_in_two_other_quasi_random_arrangements_searched_once_meV_per_formula_unit": [{"monoclinic": -41.6, "antipolar": -14.1, "tetragonal": 47.5, "Pbcn": 46.1}, {"monoclinic": -46.4, "antipolar": -20.7, "tetragonal": 44.0, "Pbcn": 48.9}], "changes": {"from": "Hf0.5Zr0.5O2, stress-free", "the monoclinic (P2₁/c) phase's energy over the polar phase's, in meV per formula unit": {"r²SCAN+rVV10": -7.2, "r²SCAN": -2.6, "PBEsol": -3.0, "LDA": -6.4, "HSE06": 0.1, "methods_agree_on_the_sign": "too close to tell"}, "the antipolar orthorhombic (Pbca) phase's energy over the polar phase's, in meV per formula unit": {"r²SCAN+rVV10": -0.9, "r²SCAN": -1.1, "PBEsol": -1.7, "LDA": -1.7, "HSE06": -2.0, "methods_agree_on_the_sign": "too close to tell"}, "the tetragonal (P4₂/nmc) phase's energy over the polar phase's, in meV per formula unit": {"r²SCAN+rVV10": -9.5, "r²SCAN": -16.2, "PBEsol": -13.4, "LDA": -3.3, "HSE06": -19.1, "methods_agree_on_the_sign": "yes"}, "the non-polar orthorhombic (Pbcn) phase's energy over the polar phase's, in meV per formula unit": {"r²SCAN+rVV10": -32.2, "r²SCAN": -32.1, "PBEsol": -30.0, "HSE06": -30.9, "methods_agree_on_the_sign": "yes among these, but there is no value in LDA"}, "the polar phase's gap, in eV": {"r²SCAN+rVV10": -0.2, "r²SCAN": -0.2, "PBEsol": -0.18, "LDA": -0.18, "HSE06": -0.22, "methods_agree_on_the_sign": "yes"}, "the polar phase's last filled and first empty levels, in eV": {"HSE06": [-0.01, -0.22]}}, "phases": {"polar orthorhombic (Pca2₁)": {"search": "PET-MAD relaxed 171 starts, of which 171 kept this phase, and r²SCAN+rVV10 refined 18.", "r²SCAN+rVV10": {"a_b_c_A": [5.277, 5.065, 5.087], "volume_per_cation_site_A3": 33.99, "by_element": {"Sc": {"coordination": 5.9, "bond_A": 2.137, "bader_charge_e": 2.08}, "Hf": {"coordination": 6.7, "bond_A": 2.138, "bader_charge_e": 2.73}, "Zr": {"coordination": 6.6, "bond_A": 2.149, "bader_charge_e": 2.68}, "O": {"coordination": 3.4, "bond_A": 2.14, "bader_charge_e": -1.35}, "Cl": {"coordination": 3.1, "bond_A": 2.459, "bader_charge_e": -0.7}}, "mean_anion_shifts_from_fluorite_A": {"tetragonal_along_a": 0.358, "polar_along_c": 0.298, "antipolar_along_c": 0.306}, "rms_shift_from_the_pure_phase_A": 0.12}, "r²SCAN": {"a_b_c_A": [5.294, 5.077, 5.105]}, "PBEsol": {"a_b_c_A": [5.268, 5.059, 5.08]}, "LDA": {"a_b_c_A": [5.222, 5.02, 5.034]}, "gap_eV": {"r²SCAN+rVV10": 4.38, "r²SCAN": 4.38, "PBEsol": 3.85, "LDA": 3.87, "HSE06": 5.5}, "lowest_sites_found": [{"what": "Cl", "bonded_sites": ["Sc", "Zr", "Zr"], "nearest_dopant_A": 2.1}, {"what": "Cl", "bonded_sites": ["Hf", "Sc", "Zr"], "nearest_dopant_A": 2.0}]}, "monoclinic (P2₁/c)": {"search": "PET-MAD relaxed 171 starts, of which 171 kept this phase, and r²SCAN+rVV10 refined 18.", "r²SCAN+rVV10": {"a_b_c_A": [5.243, 5.121, 5.251], "angles_deg": [90.0, 90.0, 98.9], "volume_per_cation_site_A3": 34.82, "by_element": {"Sc": {"coordination": 6.0, "bond_A": 2.141, "bader_charge_e": 2.08}, "Hf": {"coordination": 6.7, "bond_A": 2.132, "bader_charge_e": 2.72}, "Zr": {"coordination": 6.6, "bond_A": 2.146, "bader_charge_e": 2.68}, "O": {"coordination": 3.4, "bond_A": 2.137, "bader_charge_e": -1.35}, "Cl": {"coordination": 3.3, "bond_A": 2.529, "bader_charge_e": -0.7}}}, "r²SCAN": {"a_b_c_A": [5.277, 5.145, 5.253], "angles_deg": [90.0, 90.0, 99.2]}, "PBEsol": {"a_b_c_A": [5.251, 5.123, 5.238], "angles_deg": [90.0, 90.0, 99.3]}, "LDA": {"a_b_c_A": [5.194, 5.077, 5.203], "angles_deg": [90.0, 90.0, 99.2]}, "gap_eV": {"r²SCAN+rVV10": 4.32, "r²SCAN": 4.27, "PBEsol": 3.73, "LDA": 3.75, "HSE06": 5.42}, "last_filled_and_first_empty_levels'_shifts_from_the_polar_phase_eV": {"HSE06": [0.03, -0.06]}, "lowest_sites_found": [{"what": "Cl", "bonded_sites": ["Hf", "Sc", "Zr"], "nearest_dopant_A": 2.0}, {"what": "Cl", "bonded_sites": ["Hf", "Sc", "Zr"], "nearest_dopant_A": 2.1}]}, "antipolar orthorhombic (Pbca)": {"search": "PET-MAD relaxed 171 starts, of which 171 kept this phase, and r²SCAN+rVV10 refined 18.", "r²SCAN+rVV10": {"a_b_c_A": [5.267, 5.036, 5.092], "volume_per_cation_site_A3": 33.77, "by_element": {"Sc": {"coordination": 6.0, "bond_A": 2.134, "bader_charge_e": 2.08}, "Hf": {"coordination": 6.8, "bond_A": 2.141, "bader_charge_e": 2.73}, "Zr": {"coordination": 6.7, "bond_A": 2.149, "bader_charge_e": 2.68}, "O": {"coordination": 3.4, "bond_A": 2.141, "bader_charge_e": -1.35}, "Cl": {"coordination": 3.2, "bond_A": 2.492, "bader_charge_e": -0.7}}}, "r²SCAN": {"a_b_c_A": [5.276, 5.051, 5.107]}, "PBEsol": {"a_b_c_A": [5.259, 5.03, 5.084]}, "LDA": {"a_b_c_A": [5.22, 4.989, 5.038]}, "gap_eV": {"r²SCAN+rVV10": 4.37, "r²SCAN": 4.36, "PBEsol": 3.82, "LDA": 3.83, "HSE06": 5.49}, "last_filled_and_first_empty_levels'_shifts_from_the_polar_phase_eV": {"HSE06": [-0.06, -0.07]}, "lowest_sites_found": [{"what": "Cl", "bonded_sites": ["Sc", "Zr", "Zr"], "nearest_dopant_A": 2.1}, {"what": "Cl", "bonded_sites": ["Hf", "Sc", "Zr"], "nearest_dopant_A": 2.0}]}, "tetragonal (P4₂/nmc)": {"search": "PET-MAD relaxed 251 starts, of which 213 kept this phase, and r²SCAN+rVV10 refined 18.", "r²SCAN+rVV10": {"a_b_c_A": [5.227, 5.111, 5.127], "volume_per_cation_site_A3": 34.25, "by_element": {"Sc": {"coordination": 6.2, "bond_A": 2.153, "bader_charge_e": 2.09}, "Hf": {"coordination": 6.4, "bond_A": 2.133, "bader_charge_e": 2.72}, "Zr": {"coordination": 6.6, "bond_A": 2.146, "bader_charge_e": 2.69}, "O": {"coordination": 3.4, "bond_A": 2.14, "bader_charge_e": -1.35}, "Cl": {"coordination": 3.4, "bond_A": 2.545, "bader_charge_e": -0.7}}, "rms_shift_from_the_pure_phase_A": 0.34, "share_of_Hf_and_Zr_with_eight_bonds_of_those_that_vacancies_allow": 0.4}, "r²SCAN": {"a_b_c_A": [5.268, 5.123, 5.137]}, "PBEsol": {"a_b_c_A": [5.214, 5.104, 5.122]}, "LDA": {"a_b_c_A": [5.155, 5.063, 5.081]}, "gap_eV": {"r²SCAN+rVV10": 4.18, "r²SCAN": 4.27, "PBEsol": 3.68, "LDA": 3.64, "HSE06": 5.31}, "last_filled_and_first_empty_levels'_shifts_from_the_polar_phase_eV": {"HSE06": [0.21, 0.01]}, "lowest_sites_found": [{"what": "Cl", "bonded_sites": ["Hf", "Hf", "Sc", "Zr"], "nearest_dopant_A": 2.1}, {"what": "Cl", "bonded_sites": ["Hf", "Hf", "Hf", "Sc"], "nearest_dopant_A": 2.1}]}, "non-polar orthorhombic (Pbcn)": {"search": "PET-MAD relaxed 171 starts, of which 171 kept this phase, and r²SCAN+rVV10 refined 18.", "r²SCAN+rVV10": {"a_b_c_A": [5.721, 4.978, 5.226], "volume_per_cation_site_A3": 37.21, "by_element": {"Sc": {"coordination": 5.1, "bond_A": 2.081, "bader_charge_e": 2.1}, "Hf": {"coordination": 5.7, "bond_A": 2.08, "bader_charge_e": 2.73}, "Zr": {"coordination": 5.6, "bond_A": 2.097, "bader_charge_e": 2.69}, "O": {"coordination": 2.9, "bond_A": 2.088, "bader_charge_e": -1.36}, "Cl": {"coordination": 3.2, "bond_A": 2.527, "bader_charge_e": -0.71}}}, "r²SCAN": {"a_b_c_A": [5.771, 4.969, 5.252]}, "PBEsol": {"a_b_c_A": [5.722, 4.971, 5.22]}, "gap_eV": {"r²SCAN+rVV10": 4.89, "r²SCAN": 4.85, "PBEsol": 4.35, "HSE06": 6.04}, "last_filled_and_first_empty_levels'_shifts_from_the_polar_phase_eV": {"HSE06": [-0.32, 0.22]}, "lowest_sites_found": [{"what": "Cl", "bonded_sites": ["Hf", "Sc", "Zr"], "nearest_dopant_A": 2.1}, {"what": "Cl", "bonded_sites": ["Hf", "Sc", "Zr"], "nearest_dopant_A": 2.0}]}}, "r²SCAN+rVV10_structure_of_the_polar_phase": {"cell_A": [[10.555, 0.0, 0.0], [0.0, 10.129, 0.0], [0.0, 0.0, 10.175]], "fractional_positions": {"Sc": "0.9912 0.0164 0.0091; 0.2170 0.5401 0.2733", "Hf": "0.0164 0.0135 0.4926; 0.9814 0.2416 0.7489; 0.0145 0.5107 0.5060; 0.9805 0.7459 0.2514; 0.2696 0.2485 0.4894; 0.2669 0.7466 0.5065; 0.5000 0.2278 0.2514; 0.4869 0.2417 0.7476; 0.5209 0.4999 0.0004; 0.5148 0.5092 0.5020; 0.4849 0.7405 0.2548; 0.7344 0.0098 0.7508; 0.7640 0.2415 0.0003; 0.7692 0.2436 0.5016; 0.7675 0.7383 0.9994", "Zr": "0.9848 0.2470 0.2471; 0.0154 0.5065 0.0043; 0.9858 0.7464 0.7548; 0.2316 0.0077 0.2438; 0.2351 0.0205 0.7218; 0.2592 0.2263 0.9772; 0.2329 0.5048 0.7485; 0.2792 0.7072 0.0114; 0.5165 0.0024 0.9974; 0.5177 0.0069 0.4992; 0.4870 0.7405 0.7527; 0.7376 0.0058 0.2514; 0.7344 0.5093 0.2523; 0.7355 0.5100 0.7496; 0.7672 0.7428 0.5028", "O": "0.1260 0.1470 0.1139; 0.1212 0.1499 0.3671; 0.1302 0.1547 0.6104; 0.1180 0.1439 0.8577; 0.0579 0.4207 0.1882; 0.1820 0.4206 0.4456; 0.0614 0.4131 0.6865; 0.1836 0.4061 0.9325; 0.1275 0.6540 0.1305; 0.1096 0.6589 0.3866; 0.1356 0.6462 0.6302; 0.1223 0.6416 0.8801; 0.0599 0.9181 0.1980; 0.1891 0.9196 0.4395; 0.0676 0.9136 0.6755; 0.3831 0.1052 0.1159; 0.3730 0.1045 0.3670; 0.3841 0.1121 0.6137; 0.3700 0.0983 0.8590; 0.4398 0.3387 0.4328; 0.3154 0.3359 0.6807; 0.4334 0.3327 0.9304; 0.3898 0.5975 0.1316; 0.3651 0.6117 0.3822; 0.3844 0.6077 0.6285; 0.3748 0.5902 0.8765; 0.3167 0.8320 0.1899; 0.4367 0.8393 0.4353; 0.3191 0.8433 0.6823; 0.4361 0.8278 0.9373; 0.6340 0.1395 0.1249; 0.6236 0.1442 0.3778; 0.6354 0.1454 0.6264; 0.6154 0.1437 0.8757; 0.5664 0.4016 0.1788; 0.6835 0.4104 0.4336; 0.5651 0.4117 0.6820; 0.6835 0.4080 0.9292; 0.6332 0.6417 0.1265; 0.6146 0.6430 0.3776; 0.6341 0.6445 0.6266; 0.6196 0.6420 0.8774; 0.5655 0.9099 0.1846; 0.6845 0.9099 0.4319; 0.5662 0.9118 0.6836; 0.6843 0.9083 0.9300; 0.8747 0.1114 0.1289; 0.8691 0.1093 0.3762; 0.8847 0.1052 0.6249; 0.8610 0.1105 0.8742; 0.8132 0.3425 0.1786; 0.9333 0.3433 0.4333; 0.8154 0.3404 0.6801; 0.9334 0.3375 0.9327; 0.8811 0.6086 0.1258; 0.8661 0.6083 0.3771; 0.8849 0.6092 0.6281; 0.8680 0.6045 0.8766; 0.8155 0.8405 0.1775; 0.9302 0.8456 0.4303; 0.8168 0.8415 0.6832; 0.9321 0.8398 0.9313", "Cl": "0.1923 0.9176 0.9478; 0.2991 0.3364 0.1978"}}, "notes_on_the_results": {"doubts": ["The cell that is listed as tetragonal is so only on average. It has distorted with the cell's own period, and only 40% of the Hf and Zr that could have eight bonds keep them. An undistorted tetragonal phase would lie higher.", "In LDA, the Pbcn phase relaxed to a structure nearer to the polar phase. It ended 0.12 Å rms from the pure polar phase, with 0 atoms over 0.7 Å from its sites, and 4% of the way to the antipolar phase."]}, "run_times": ["one phase's search with PET-MAD, and its r²SCAN+rVV10 relaxations in our DFT code, 20 runs (96 atoms): 733 to 4,336 s each on 8 vCPUs (AMD EPYC 9755, Intel Xeon).", "tighter r²SCAN+rVV10 relaxations of the phases in our DFT code, 15 runs (96 atoms): 59 to 147 s each on 8 vCPUs (AMD EPYC 9755).", "r²SCAN+rVV10 single points in our DFT code, with a search for lower electronic states and Bader charges (96 atoms): 1,799 s on 8 vCPUs (AMD EPYC 9755).", "the phases, bands and saddle relaxed again in r²SCAN, in our DFT code, with steps from PET-MAD (96 atoms): 2,174 s on 8 vCPUs (AMD EPYC 9755).", "tighter r²SCAN relaxations of the phases in our DFT code (96 atoms): 324 s on 8 vCPUs (AMD EPYC 9755).", "r²SCAN single points in our DFT code, with a search for lower electronic states (96 atoms): 811 s on 8 vCPUs (AMD EPYC 9755).", "the phases, bands and saddle relaxed again in PBEsol, in our DFT code, with steps from PET-MAD (96 atoms): 1,777 s on 8 vCPUs (AMD EPYC 9755).", "tighter PBEsol relaxations of the phases in our DFT code (96 atoms): 312 s on 8 vCPUs (AMD EPYC 9755).", "PBEsol single points in our DFT code, with a search for lower electronic states (96 atoms): 276 s on 8 vCPUs (AMD EPYC 9755).", "the phases, bands and saddle relaxed again in LDA, in our DFT code, with steps from PET-MAD (96 atoms): 3,803 s on 8 vCPUs (AMD EPYC 9755).", "tighter LDA relaxations of the phases in our DFT code (96 atoms): 193 s on 8 vCPUs (AMD EPYC 9755).", "LDA single points in our DFT code, with a search for lower electronic states (96 atoms): 180 s on 8 vCPUs (AMD EPYC 9755).", "HSE06 single points in our DFT code, with a search for lower electronic states, 3 runs (96 atoms): 15 to 98 s each on one H100.", "r²SCAN+rVV10 single points in our DFT code, with a search for lower electronic states, 2 runs (96 atoms): 359 to 368 s each on 8 vCPUs (AMD EPYC 9755)."]}